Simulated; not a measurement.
{"formula": "Ca2BiZrO6", "space_group": "R3", "property": "magnetic ground state among collinear orders", "method": {"name": "r²SCAN", "program": "dft", "known_error": "On insulators without a U in our tests, it told rightly whether a magnet has a net moment or is an antiferromagnet in 124 of 135, missed measured ordered moments by 0.4 μB on average, and gave an order to 9 of 22 that really have none. Its competing phases and elements may have used any of our builds. Put on one zero, their energies agreed within 0.13 meV per atom in nine of ten, but about one magnetic run in fifty ended in another state."}, "notes": ["The moments are spins alone, and a site's is that within a sphere whose radius is about 0.4 of its atom's shortest bond.", "A label such as O1 counts that element's sites, in the structure's order.", "The values leave out spin–orbit coupling."], "caution": "Some of these results are doubtful; see the notes after them.", "structure": {"cell": {"a": 5.75, "c": 14.775}, "sites": [["Ca", "3a", 0, 0, 0], ["Ca", "3a", 0, 0, 0.4982], ["Bi", "3a", 0, 0, 0.2203], ["Zr", "3a", 0, 0, 0.7187], ["O", "9b", 0.0596, 0.7178, 0.7833], ["O", "9b", 0.0677, 0.3693, 0.2874]], "relaxed_in": "r²SCAN", "starting_structure": "a calculated one from the Alexandria database"}, "values": {"magnetic_order": "antiferromagnetic", "kind_of_order_is_decided_in_this_method": true, "net_moment_μB_per_formula_unit": 0.0, "site_moments_μB": {"Bi": [0.1, -0.1], "O1": [0.07, -0.07], "O2": [0.14, -0.14]}, "list_of_orders": [{"order": "the ground state's order (spins opposed in none of the O2–O2 pairs at 2.82 Å and all of the O1–O2 pairs at 2.90 Å)", "energy_meV_per_magnetic_atom": -3.1}, {"order": "spins opposed in 2/3 of the O2–O2 pairs at 2.82 Å and none of the O1–O2 pairs at 2.90 Å", "energy_meV_per_magnetic_atom": -3.0}, {"order": "parallel spins", "energy_meV_per_magnetic_atom": 0}]}, "ground_state": {"method": "r²SCAN", "program": "dft", "energy_above_hull_meV_per_atom": 67}, "notes_on_the_results": {"notes": ["By their coarse meshes of k-points, the list's energies can be several meV off.", "Spins are parallel out to 2.82 Å, and opposed in all of the O1–O2 pairs at 2.90 Å and in none of the O1–O1 pairs at 3.01 Å. Each spin is spread over several atoms or lies between them. The spin density's absolute value adds up to 0.93 μB per formula unit, and the moments within atomic spheres, without their signs, to 0.72. The state that counts as parallel spins has a net moment of 0.92 μB per formula unit.", "This is the lowest state found from ten collinear starts. The list's distances and energies, per Bi or O atom, are from rougher runs with fewer k-points, on the structure relaxed from parallel spins. With the full k-points, and relaxed only where that promised a gain, this state lies 3.4 meV per Bi or O atom below parallel spins. Relaxing this order promised next to no gain, so its structure is the one to which the parallel start relaxed. The list leaves out the starts that lost their opposed spins, or that were compared only on other k-points, and some higher states. In the list, the state at 0 is a metal.", "In r²SCAN, a gap as narrow as this crystal's is often half the real one, or less.", "By the formula's charges, its Bi has a partly filled s shell, so in the real crystal those ions may split into two valences, and have no moments. In our tests the lowest forms of BaBiO₃, SrBiO₃ and BiO₂ had two Bi sites and no moments."]}}